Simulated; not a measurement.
{"formula": "Sr2Cr2O7", "space_group": "C2/m", "property": "orbital make-up of the electronic states", "method": {"name": "r²SCAN+U (U = 1 eV on Cr), with Löwdin's projections of the states", "program": "our DFT code", "known_error": "In our tests on eleven compounds of Cr to Ni, VASP's U, which acts on other orbitals than our DFT code's, gave the d states 1 to 9 points more of the valence edge, in one made the lowest empty state another band's, and moved the d states' centre up by up to 0.4 eV and the anion's p down by up to 0.6 in the five where those were compared, while another choice of orbitals often changes a share by 10 to 60% of itself."}, "notes": ["Our DFT code projects the states on free atoms' orbitals, made orthogonal by Löwdin's method, and our own script averages over energy, so counts and shares are approximate.", "A shell's centre is the mean energy of the middle 80% of its filled states, over all its element's atoms, and its marks are the means around their 10% and 90% points. Its count includes its share of the bonds, so a formally empty shell has one too.", "What a shell has below the lowest energy that is counted, as in the 2s bands of N, O and F, is left out, so its count can be short.", "Energies are from the valence-band top, and states are counted down to −12 eV. A shell may have gaps between its marks, so its centre is a mean and needn't be a level. Weight in a distant band can pull a mark far out, and the centre too.", "The U lowers the filled states of the shell that it acts on and raises the empty ones, so these figures depend on its size.", "The shares of the highest filled and the lowest empty state are means over any states that are degenerate with them. Those within 0.3 eV can differ, since a flatter band nearby can outweigh that state.", "The rest of the states lies in shells that aren't named, such as most elements' outer s, or in no orbital, as between the atoms. Most metals' empty p shells aren't projected on, so their neighbours' counts and shares take in part of that weight.", "The empty d shell of Sr is projected on for the shares, and not for the counts.", "The d shell of Sr is wide enough to take in part of the neighbours' states, so its weight in the filled states can be too high.", "The remaining notes are on the crystal's structure and ground state.", "r²SCAN+U can choose the wrong magnetic order, or give one to a crystal that really has none."], "caution": "The crystal's structure or ground state is in some doubt; see the notes after the results.", "values": {"filled_shells": {"Cr 3d": {"electrons_per_atom": 3.9, "centre_eV": -4.83, "lower_mark_eV": -6.1, "upper_mark_eV": -1.2}, "O 2p": {"electrons_per_atom": 4.9, "centre_eV": -3.86, "lower_mark_eV": -5.6, "upper_mark_eV": -2.3}}, "shares_within_0.3_eV_of_the_valence_band_top_percent": {"Cr 3d": 50, "O 2p": 43, "Sr 4d": 3, "the rest": 4}, "shares_within_0.3_eV_of_the_conduction_band_bottom_percent": {"Cr 3d": 50, "O 2p": 41, "Sr 4d": 4, "the rest": 5}, "shares_of_the_highest_filled_state_percent": {"Cr 3d": 48, "O 2p": 45, "Sr 4d": 4, "the rest": 3}, "shares_of_the_lowest_empty_state_percent": {"Cr 3d": 52, "O 2p": 37, "Sr 4d": 5, "the rest": 7}}, "structure": {"cell": {"a": 7.51, "b": 9.754, "c": 4.964, "beta": 100.71}, "sites": [["Sr", "4g", 0, 0.3025, 0], ["Cr", "4i", 0.2161, 0, 0.4175], ["O", "2c", 0, 0, 0.5], ["O", "4i", 0.3661, 0, 0.7117], ["O", "8j", 0.2366, 0.1421, 0.2338]], "relaxed_in": "r²SCAN+U (U = 1 eV on Cr)", "starting_structure": "a calculated one from the Alexandria database"}, "ground_state": {"method": "r²SCAN+U", "program": "our DFT code", "energy_above_hull_meV_per_atom": 111, "magnetic_order": "antiferromagnetic", "kind_of_order_is_decided_in_this_method": false}, "repeats": [{"of": "the analysis of the shells", "report": ["Our own script projected VASP's r²SCAN+U states of our DFT code's structure on free atoms' orbitals, made orthogonal by Löwdin's method, so counts and shares are approximate.", "VASP can't search for the lowest filling of the d orbitals, so it was started from the one that our DFT code found, and kept that.", "Filled states per atom, of the shells that this analysis covers, with their centre, and in brackets their mean energies around the 10% and the 90% mark: Cr 3d, 3.9 electrons at −4.78 eV (−6.05 to −1.17); O 2p, 4.9 electrons at −3.82 eV (−5.54 to −2.26).", "Energies are from the valence-band top, and states are counted down to −12 eV. A shell may have gaps between its marks, and a little weight in a distant band can pull either one far out.", "VASP's U acts on other orbitals than our DFT code's. In our tests on eleven crystals it gave the metal's d states 1 to 9 percentage points more of the valence edge, and in one the lowest empty state was another band's. It put the d states' centre up to 0.4 eV higher in the five where that was compared, and in two of those the anion's p centre 0.3 to 0.6 eV lower."]}, {"of": "the analysis of the band edges", "report": ["Our own script projected VASP's r²SCAN+U states of our DFT code's structure on free atoms' orbitals, made orthogonal by Löwdin's method, so counts and shares are approximate.", "VASP can't search for the lowest filling of the d orbitals, so it was started from the one that our DFT code found, and kept that.", "States within 0.3 eV of the valence-band top: 49% Cr 3d, 43% O 2p, 3% Sr 4d and 4% in other orbitals. The highest filled state itself is 48% Cr 3d, 45% O 2p, 3% Sr 4d and 4% in other orbitals. The d shell of Sr is wide enough to take in part of its neighbours' states, so its share can be too high.", "States within 0.3 eV of the conduction-band bottom: 52% Cr 3d, 39% O 2p, 4% Sr 4d and 5% in other orbitals. The lowest empty state itself is 54% Cr 3d, 35% O 2p, 5% Sr 4d and 6% in other orbitals.", "The analysis covers only Sr 4d, Cr 3d and O 2p, so any other shell, such as the s of Sr and Cr, counts among the other orbitals, however large its part.", "VASP's U acts on other orbitals than our DFT code's. In our tests on eleven crystals it gave the metal's d states 1 to 9 percentage points more of the valence edge, and in one the lowest empty state was another band's. It put the d states' centre up to 0.4 eV higher in the five where that was compared, and in two of those the anion's p centre 0.3 to 0.6 eV lower."]}], "notes_on_the_results": {"notes": ["The remaining notes are on the crystal's structure and ground state.", "The magnetic order is undecided, since the lowest states are too close to rank with confidence.", "The gap depends on the order: in r²SCAN+U and on the same k-points, another state, with a net moment of 2.0 μB per formula unit, has a gap that is 0.25 eV narrower.", "In its magnetic order, a distortion shifts atoms by up to 0.02 Å, which is averaged out in the structure that is given.", "The electrons with a U may settle in several states, and this is the lowest that a search found in this cell.", "In our tests on oxides of tetravalent or pentavalent Cr, so narrow a gap in r²SCAN with a U was typically a quarter of HSE06's. So it may be several times too narrow, though the only one that we could set against measurement was too wide."]}, "run_times": {"this_property": ["Our DFT code, r²SCAN+U single point with density of states, 2 runs (22 atoms, 5×5×5 k-mesh, 576-point k-mesh for the density of states, spin-polarised): 1.8 to 2.3 min each on 16 vCPUs (AMD EPYC).", "Of these, the runs added for the analysis of the shells (methods run: r²SCAN+U) used 37 vCPU-minutes.", "Of these, the runs added for the analysis of the band edges (methods run: r²SCAN+U) used 28 vCPU-minutes.", "A calculation may also rest on runs that weren't added for it."]}}